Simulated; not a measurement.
{"formula": "LaRhSi2", "space_group": "P2_1/m", "property": "relaxed structure and formation energy", "method": {"name": "r²SCAN", "program": "dft", "known_error": "On alloys and other crystals with few anions or none in our tests, it missed measured formation enthalpies by 0.05 eV per atom and volumes by 1.5% on average. Its competing phases and elements may have used any of our builds. Put on one zero, their energies agreed within 0.13 meV per atom in nine of ten, but about one magnetic run in fifty ended in another state."}, "notes": ["A learned potential took the relaxation's first steps, and DFT finished it. No distortion of lower symmetry was looked for, except any that an order of spins or orbitals brings, so the crystal may be unstable against one.", "The hull is built from a list of measured and predicted phases of these elements, in the same method. Most of those were relaxed by a learned potential and then loosely by DFT, which in a few left the potential's cell as it was.", "In our tests the cohesive energies of 22 transition metals missed by 0.4 eV per atom on average, and a compound carries its elements' errors in proportion.", "The states at the Fermi level are averaged over about 0.1 eV.", "A label such as Si1 counts that element's sites, in the structure's order.", "The formation energy is relative to double hcp La, fcc Rh and diamond Si."], "structure": {"cell": {"a": 4.518, "b": 4.131, "c": 8.378, "beta": 101.63}, "sites": [["La", "2e", 0.0819, 0.25, 0.1965], ["Rh", "2e", 0.376, 0.25, 0.6124], ["Si", "2e", 0.4645, 0.25, 0.9125], ["Si", "2e", 0.8303, 0.25, 0.5122]], "relaxed_in": "r²SCAN", "before_relaxation": {"source": "a guess, made by putting other elements into another crystal's structure, and relaxing or resizing it with learned potentials", "space_group": "P2_1/m", "cell": {"a": 4.498, "b": 4.125, "c": 8.418, "beta": 101.55}, "sites": [["La", "2e", 0.0816, 0.25, 0.1994], ["Rh", "2e", 0.3753, 0.25, 0.6158], ["Si", "2e", 0.4623, 0.25, 0.9137], ["Si", "2e", 0.8256, 0.25, 0.509]]}}, "values": {"formation_energy_eV_per_atom": -0.976, "energy_above_hull_meV_per_atom": 18, "cohesive_energy_eV_per_atom": 5.65, "band_gap_eV": 0.0, "states_at_fermi_level_per_eV_per_atom": 0.66, "unenhanced_sommerfeld_coefficient_mJ_per_K2_per_mol_of_atoms": 1.55, "density_g_per_cm3": 6.46, "volume_Å3_per_atom": 19.14, "magnetic_order": "none", "dimensions_of_bonding": 3, "is_polar": false, "nearest_neighbours_Å": {"Rh–Si": 2.37, "La–Si": 3.08}, "neighbours": {"La": "9 Si at 3.08 to 3.28 Å, 5 Rh (2 at 3.35, 1 at 3.47 and 2 at 3.53 Å) and 2 La at 3.83 Å [1 more Si at 3.85 Å]", "Rh": "5 Si at 2.37 to 2.47 Å, 2 Rh at 3.15 Å and 5 La (2 at 3.35, 1 at 3.47 and 2 at 3.53 Å)", "Si1": "1 Rh at 2.47 Å, 2 Si at 2.52 Å and 6 La (2 at 3.17, 3 at 3.21 and 1 at 3.28 Å)", "Si2": "4 Rh (1 at 2.37, 2 at 2.41 and 1 at 2.44 Å), 2 Si at 2.60 Å and 3 La (1 at 3.08 and 2 at 3.16 Å)"}, "lowest_mixture_of_other_formulas": [{"formula": "La2Rh3Si5", "space_group": "Ibam", "share_of_atoms": 0.625, "formation_energy_eV_per_atom": -0.997, "structure_is_from": "the Materials Project"}, {"formula": "La2RhSi3", "space_group": "P6/mmm", "share_of_atoms": 0.375, "formation_energy_eV_per_atom": -0.989, "structure_is_from": "the Materials Project"}], "energy_above_that_mixture_meV_per_atom": 18}, "measured": ["Measured on LaRhSi2 (oC16 (CeNiSi2 type), Cmcm): band gap 0 eV (a metal, no gap)."], "notes_on_the_results": {"notes": ["Another structure of this formula, one built by analogy with a form of PrRhSi₂, in space group Cmcm, lies 13 meV per atom below the crystal. That structure has a formation energy of −0.989 eV per atom and 19.3 Å³ per atom, and is listed with 8 atoms in its primitive cell. On its own mesh of k-points, that structure's gap is zero in r²SCAN.", "The relaxed crystal is itself among the listed phases, one built by analogy with a form of LaRuSi₂.", "No lower state came from starting with parallel or opposed spins."]}, "run_times": {"relaxation_and_ground_state": ["The learned potential PET-MAD, first guess at the structure, which DFT may not use (8 atoms): 11 s on 4 vCPUs (AMD EPYC).", "r²SCAN single point, 7 runs (8 atoms): from 11 s (224 k-points, light settings) to 26 s (224 k-points, spin-polarised, light settings) on 4 vCPUs (AMD EPYC), summing to 2.0 min.", "r²SCAN single point, 5 runs: from 10 s (8 atoms, 528 k-points) to 16 s (16 atoms, 120 k-points, spin-polarised, light settings) on 16 vCPUs (AMD EPYC), summing to 61 s.", "r²SCAN relaxation (8 atoms, 240 k-points, 6 steps): 6 s on 16 vCPUs (AMD EPYC).", "r²SCAN single point with band energies (8 atoms, 320 k-points, bands at 421 k-points): 11 s on 16 vCPUs (AMD EPYC).", "Together these used 30 vCPU-minutes."]}}